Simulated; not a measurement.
{"material": "amorphous SiO₂/largely crystalline HfO₂ with an oxide layer of 50% Pr and 50% W", "family": "dipole layers between amorphous silica and largely crystalline hafnia", "design": {"dopant": "Pr", "codopant": "W", "share": 50}, "added_cations_1e14_per_cm2": {"Pr": 3.63, "W": 3.63}, "method": "Learned potentials made this structure. NEP89 quenched the two films, and PET-MAD relaxed them, and then, with every mass set to 25 u, melted the middle of the stack at 5000 K, held it at 3200 K for 4.5 ps, cooled it to 1400 K in 9 ps and then to 100 K, and relaxed it. r²SCAN in our DFT code at 500 eV (PAW, Γ point, dipole correction) then relaxed it for up to 12 steps, towards 0.12 eV/Å. Atoms tagged 0 stayed where the potentials put them, and those tagged 2 moved as one body. The undoped stacks' and crystalline oxides' values were calculated beforehand in our DFT code, with the same PAW files. A threshold shift is the vacuum step of a blank, which is the same stack with a layer of HfO₂, less this stack's. The learned potential is poor for open 4f shells, so it melted La in place of Pr, and only the DFT relaxation tells the two apart. There Pr is trivalent, with its 4f electrons held in the core, so their levels are left out of the gap.", "check_against_measurements": "This method missed its check: for six elements, differences between mean shifts were 0.32 V off, where 0.25 was allowed and predicting no change gives 0.44. That supports a large change's direction, and not its size. The other quantities are unchecked. No measured shift was compared for Pr. No measured shift was compared for W.", "limits": "There is no silicon channel, gate metal or fixed charge, and the layer was put at the interface by hand. The potentials have no explicit long-range electrostatics. PET-MAD's energies favour large dipoles more than r²SCAN's do, so it probably exaggerates differences between layers. The slab's free faces can set its gap. The melt's height is fixed by an assumed volume for each oxide, which the added thickness mostly repeats.", "note": "This is one small glass. Its step scatters from glass to glass by 0.6 to 1.2 V, depending on the layer, so only the mean of many is a prediction. A state's shares are as our DFT code divides it among the atoms, and another division would give other shares.", "caution": "Some of these results are doubtful; see the notes after them.", "zero_of_the_shifts": "The blank only adds HfO₂ to HfO₂, which should shift nothing, yet its vacuum step lies 0.26 ± 0.05 V from that of the stack with no layer, for an unknown cause. So the zero of these shifts is unsure by about that much, and those from the blank were mostly more negative than the measured ones.", "threshold_shift_of_all_cells_V": {"mean": -0.408, "standard_error": 0.081, "cells": 127, "mean_from_the_stack_with_no_layer": -0.145}, "r2SCAN": {"vacuum_step_hafnia_less_silica_eV": -1.125, "slab_gap_eV": 3.207, "highest_filled_state_shares": {"O": 0.93, "Si": 0.03, "Hf": 0.0, "W": 0.0, "Pr": 0.04}, "lowest_empty_state_shares": {"O": 0.4, "Si": 0.0, "Hf": 0.03, "W": 0.54, "Pr": 0.02}, "threshold_shift_V": -0.303, "largest_force_left_eV_per_angstrom": 0.084, "dopants": {"Pr": {"effective_coordination_number": 5.47, "oxygen_bond_angstrom": 2.412, "share_of_its_oxygens_on_Si": 0.48, "share_of_its_oxygens_on_Hf": 0.29}, "W": {"effective_coordination_number": 4.31, "oxygen_bond_angstrom": 1.827, "share_of_its_oxygens_on_Si": 0.22, "share_of_its_oxygens_on_Hf": 0.39}}, "Si_O_Si_bridges": 42, "oxygens_on_one_Si": 12, "O_O_bonds": 0}, "structure_from_the_learned_potentials": {"cell_angstrom": [10.5, 10.5, 30.0], "elements": "O Si Si Si O O O Si O O O Si Si O Si O Si Si Si O Si O O Si O O O Si Si O O O O O Si O O Si O O Si O O O O Si O O Si O O O O Si O Si O O O Si Si O O Si O O O O O O O O O O O O O O O Hf O O O Hf O O O Hf O O Hf O Hf O O O O Hf O O O Hf O O Hf O O Hf Hf Hf O O O Hf O Hf O O O O O Hf Hf Hf Hf O O O Hf Hf O O Hf O O O Hf Hf Hf O Hf O O O W O O O Pr O O W Pr O Pr O Pr O O O O O O O O O W W O O", "tags": "00111100000110111001000110100110001110100111110011010100111110001101111012212111111212121221211121122221122121122121221212122111122212221121222111111111111111111111111111", "positions_angstrom": [[3.377, 3.662, 5.872], [4.443, 4.417, 6.856], [6.99, 6.336, 9.064], [4.507, 2.239, 11.696], [8.074, 6.41, 13.784], [9.84, 5.919, 11.811], [4.053, 10.207, 8.321], [3.452, 9.07, 7.318], [10.32, 10.194, 5.686], [0.429, 7.787, 6.969], [9.6, 4.135, 7.184], [3.633, 7.801, 10.904], [4.993, 10.249, 9.648], [0.727, 4.237, 5.229], [8.418, 1.258, 16.091], [4.497, 0.872, 10.726], [9.597, 7.222, 10.801], [1.226, 7.245, 8.318], [0.24, 4.218, 8.302], [9.476, 1.962, 14.92], [5.361, 7.169, 6.801], [0.87, 9.965, 8.141], [9.397, 2.346, 5.195], [8.339, 9.515, 12.552], [0.474, 1.35, 10.103], [4.699, 8.564, 6.414], [6.008, 2.437, 12.365], [9.644, 3.925, 5.597], [10.428, 0.563, 8.816], [1.098, 0.762, 13.837], [9.073, 10.241, 9.247], [4.219, 6.012, 6.734], [7.773, 5.666, 7.828], [6.551, 6.678, 5.809], [6.567, 3.723, 13.157], [4.194, 3.608, 10.864], [10.199, 3.77, 9.776], [0.819, 9.331, 6.641], [3.435, 1.864, 12.782], [2.749, 7.837, 8.156], [1.814, 3.294, 6.075], [8.056, 6.963, 10.128], [8.388, 1.906, 10.399], [3.764, 4.342, 15.286], [8.026, 4.112, 12.553], [10.204, 1.394, 13.514], [6.019, 4.172, 6.464], [0.948, 5.666, 8.414], [7.816, 0.405, 10.021], [6.462, 0.276, 9.144], [9.992, 1.498, 7.563], [9.36, 8.45, 11.843], [1.41, 1.772, 5.665], [4.453, 4.803, 9.822], [2.364, 9.515, 6.19], [7.235, 5.285, 6.319], [5.503, 4.948, 13.146], [3.634, 10.106, 14.997], [0.21, 7.563, 9.67], [9.903, 2.46, 10.71], [9.002, 5.331, 13.115], [4.112, 3.984, 8.381], [5.928, 7.349, 8.329], [10.37, 1.303, 5.981], [6.055, 5.268, 9.886], [9.872, 4.639, 14.372], [1.483, 3.366, 7.673], [7.404, 10.059, 11.336], [4.945, 8.748, 10.329], [10.215, 2.526, 12.299], [3.706, 6.229, 10.23], [8.346, 4.826, 5.202], [1.986, 8.601, 16.639], [3.46, 5.34, 22.987], [10.459, 0.089, 22.984], [8.669, 1.494, 21.083], [6.959, 7.868, 22.797], [1.652, 6.723, 21.075], [2.147, 0.562, 17.317], [3.514, 8.127, 20.648], [5.285, 6.746, 21.076], [1.711, 1.488, 21.135], [3.48, 9.518, 19.022], [10.46, 3.866, 24.373], [3.504, 6.694, 19.24], [8.708, 2.573, 24.744], [5.152, 4.059, 20.782], [1.709, 1.203, 23.267], [8.817, 9.288, 20.596], [5.208, 7.825, 24.752], [3.46, 3.865, 24.37], [7.181, 0.533, 15.431], [5.211, 1.202, 23.267], [5.5, 5.086, 17.156], [1.729, 9.278, 20.887], [10.326, 6.88, 19.124], [3.458, 2.614, 22.784], [8.6, 0.34, 19.256], [5.226, 1.493, 21.109], [1.713, 5.013, 24.804], [3.459, 0.087, 22.981], [8.709, 6.458, 23.284], [1.709, 2.572, 24.738], [9.066, 5.213, 17.123], [1.735, 5.446, 19.422], [8.71, 10.269, 24.801], [10.46, 5.342, 22.991], [6.977, 8.127, 20.58], [10.458, 9.122, 24.38], [1.758, 0.269, 19.403], [3.328, 4.184, 18.875], [5.209, 2.571, 24.739], [10.452, 2.618, 22.786], [8.695, 5.398, 19.455], [5.21, 5.012, 24.802], [0.004, 8.152, 20.719], [10.45, 7.869, 22.798], [8.707, 7.826, 24.759], [1.386, 6.151, 17.408], [6.958, 2.616, 22.784], [7.021, 4.283, 19.168], [8.709, 1.206, 23.27], [6.967, 2.897, 20.681], [5.212, 6.454, 23.28], [6.961, 3.865, 24.372], [6.982, 6.778, 19.088], [5.238, 9.272, 20.839], [8.724, 4.011, 20.967], [5.243, 0.27, 19.399], [3.46, 9.121, 24.376], [6.961, 5.341, 22.989], [1.711, 10.268, 24.798], [10.461, 2.844, 20.684], [5.208, 10.268, 24.799], [1.707, 7.826, 24.751], [8.711, 5.014, 24.805], [5.279, 5.494, 19.316], [3.445, 2.934, 20.726], [6.96, 9.12, 24.378], [1.746, 4.018, 20.936], [1.71, 6.455, 23.281], [6.96, 0.088, 22.984], [3.457, 7.866, 22.796], [8.712, 6.741, 21.105], [9.636, 3.919, 16.083], [9.668, 7.882, 16.415], [6.94, 1.534, 19.164], [6.912, 9.529, 18.934], [7.161, 8.833, 16.069], [0.732, 3.47, 16.6], [3.439, 1.596, 19.254], [0.58, 7.779, 17.438], [2.734, 10.21, 12.723], [6.654, 3.692, 14.847], [6.211, 7.106, 12.566], [4.894, 8.568, 16.908], [3.105, 2.656, 17.014], [10.48, 4.308, 19.216], [7.345, 8.915, 13.656], [10.469, 1.358, 19.246], [8.402, 2.724, 16.868], [2.37, 8.759, 10.841], [8.92, 0.183, 17.206], [4.744, 0.684, 17.289], [0.405, 9.194, 18.74], [9.174, 0.25, 13.079], [5.375, 5.045, 15.368], [3.608, 9.798, 16.716], [4.036, 7.706, 12.478], [5.577, 6.786, 15.014]]}, "structure_after_r2SCAN": {"cell_angstrom": [10.5, 10.5, 30.0], "elements": "O Si Si Si O O O Si O O O Si Si O Si O Si Si Si O Si O O Si O O O Si Si O O O O O Si O O Si O O Si O O O O Si O O Si O O O O Si O Si O O O Si Si O O Si O O O O O O O O O O O O O O O Hf O O O Hf O O O Hf O O Hf O Hf O O O O Hf O O O Hf O O Hf O O Hf Hf Hf O O O Hf O Hf O O O O O Hf Hf Hf Hf O O O Hf Hf O O Hf O O O Hf Hf Hf O Hf O O O W O O O Pr O O W Pr O Pr O Pr O O O O O O O O O W W O O", "tags": "00111100000110111001000110100110001110100111110011010100111110001101111012212111111212121221211121122221122121122121221212122111122212221121222111111111111111111111111111", "positions_angstrom": [[3.377, 3.662, 5.872], [4.443, 4.417, 6.856], [6.99, 6.334, 9.055], [4.554, 2.307, 11.675], [8.148, 6.37, 13.604], [9.976, 5.999, 11.653], [4.053, 10.207, 8.321], [3.452, 9.07, 7.318], [10.32, 10.194, 5.686], [0.429, 7.787, 6.969], [9.6, 4.135, 7.184], [3.68, 7.794, 10.866], [4.992, 10.295, 9.64], [0.727, 4.237, 5.229], [8.768, 1.484, 15.855], [4.438, 0.896, 10.73], [9.63, 7.296, 10.72], [1.226, 7.245, 8.318], [0.24, 4.218, 8.302], [9.852, 2.117, 14.719], [5.361, 7.169, 6.801], [0.87, 9.965, 8.141], [9.397, 2.346, 5.195], [8.514, 9.632, 12.497], [0.516, 1.364, 10.06], [4.699, 8.564, 6.414], [6.122, 2.555, 12.108], [9.644, 3.925, 5.597], [10.428, 0.563, 8.816], [1.256, 0.604, 13.672], [9.06, 10.265, 9.251], [4.219, 6.012, 6.734], [7.773, 5.666, 7.828], [6.551, 6.678, 5.809], [6.754, 3.824, 12.879], [4.127, 3.647, 10.857], [10.193, 3.795, 9.758], [0.819, 9.331, 6.641], [3.625, 1.93, 12.879], [2.749, 7.837, 8.156], [1.814, 3.294, 6.075], [8.046, 7.008, 10.121], [8.454, 1.918, 10.447], [3.996, 4.627, 14.977], [8.258, 4.1, 12.32], [10.476, 1.435, 13.342], [6.019, 4.172, 6.464], [0.948, 5.666, 8.414], [7.829, 0.455, 10.044], [6.453, 0.384, 9.192], [9.992, 1.498, 7.563], [9.449, 8.529, 11.75], [1.41, 1.772, 5.665], [4.457, 4.815, 9.808], [2.364, 9.515, 6.19], [7.235, 5.285, 6.319], [5.781, 5.133, 12.829], [4.254, 10.147, 14.635], [0.22, 7.646, 9.596], [9.976, 2.488, 10.688], [9.142, 5.368, 12.916], [4.112, 3.984, 8.381], [5.928, 7.349, 8.329], [10.37, 1.303, 5.981], [6.066, 5.251, 9.853], [10.145, 4.761, 14.102], [1.483, 3.366, 7.673], [7.431, 10.064, 11.35], [5.007, 8.794, 10.325], [10.509, 2.616, 12.206], [3.728, 6.256, 10.168], [8.346, 4.826, 5.202], [2.469, 8.825, 16.192], [3.951, 5.672, 22.548], [10.95, 0.421, 22.545], [9.155, 1.816, 20.67], [7.45, 8.2, 22.358], [2.141, 7.039, 20.633], [2.628, 0.76, 16.89], [3.987, 8.413, 20.215], [5.794, 7.06, 20.627], [2.201, 1.807, 20.695], [3.934, 9.784, 18.619], [10.951, 4.198, 23.934], [3.982, 6.958, 18.82], [9.199, 2.904, 24.305], [5.612, 4.371, 20.314], [2.2, 1.535, 22.828], [9.311, 9.583, 20.189], [5.7, 8.157, 24.314], [3.951, 4.197, 23.931], [7.508, 0.767, 15.259], [5.702, 1.534, 22.828], [5.886, 5.274, 16.776], [2.209, 9.598, 20.488], [10.803, 7.161, 18.698], [3.949, 2.946, 22.344], [9.077, 0.644, 18.913], [5.692, 1.818, 20.683], [2.204, 5.345, 24.365], [3.95, 0.419, 22.542], [9.2, 6.79, 22.845], [2.2, 2.904, 24.299], [9.53, 5.452, 16.784], [2.22, 5.72, 18.986], [9.201, 10.601, 24.362], [10.951, 5.674, 22.552], [7.456, 8.414, 20.148], [10.949, 9.454, 23.94], [2.232, 0.548, 18.975], [3.738, 4.423, 18.425], [5.7, 2.903, 24.3], [10.943, 2.95, 22.347], [9.19, 5.694, 19.035], [5.701, 5.344, 24.364], [0.508, 8.447, 20.283], [10.941, 8.201, 22.359], [9.198, 8.158, 24.32], [1.819, 6.401, 16.977], [7.449, 2.948, 22.345], [7.51, 4.598, 18.751], [9.2, 1.537, 22.83], [7.433, 3.221, 20.249], [5.703, 6.786, 22.842], [7.452, 4.196, 23.933], [7.476, 7.1, 18.605], [5.711, 9.578, 20.417], [9.208, 4.312, 20.541], [5.707, 0.569, 18.997], [3.95, 9.453, 23.937], [7.452, 5.673, 22.55], [2.202, 10.6, 24.359], [10.952, 3.149, 20.258], [5.699, 10.599, 24.36], [2.198, 8.158, 24.312], [9.202, 5.346, 24.366], [5.77, 5.793, 18.85], [3.912, 3.232, 20.28], [7.451, 9.452, 23.94], [2.226, 4.339, 20.533], [2.201, 6.787, 22.842], [7.451, 0.419, 22.545], [3.948, 8.197, 22.357], [9.182, 7.05, 20.67], [10.065, 4.086, 15.819], [10.106, 8.153, 16.014], [7.401, 1.82, 18.771], [7.391, 9.821, 18.534], [7.647, 9.073, 16.023], [1.196, 3.644, 16.258], [3.918, 1.859, 18.827], [1.047, 8.039, 17.001], [2.987, 10.196, 12.624], [6.784, 3.76, 14.545], [6.376, 7.416, 12.437], [5.367, 8.756, 16.702], [3.563, 2.875, 16.596], [10.966, 4.582, 18.798], [7.651, 9.0, 13.673], [10.947, 1.636, 18.835], [8.798, 2.953, 16.633], [2.43, 8.76, 10.788], [9.371, 0.385, 16.893], [5.218, 0.907, 16.891], [0.931, 9.436, 18.318], [9.319, 0.438, 12.85], [5.629, 5.269, 14.99], [4.111, 9.983, 16.372], [4.11, 7.722, 12.425], [5.697, 7.018, 14.695]]}, "notes_on_the_results": {"known_limit": "Where our DFT code holds a lanthanide's 4f shell in the core, it uses pslibrary's PAW files with an added f projector. That projector was set by agreement with VASP, so a repeat in VASP isn't wholly independent. "}, "run_times": ["melt and quench of 2 cells with the learned potential PET-MAD, 64 runs (170 atoms): 2,576 to 5,684 s each on 4 vCPUs (AMD EPYC, Intel Xeon).", "r²SCAN relaxation in our DFT code, 128 runs (170 atoms): 158 to 1,750 s each on 16 vCPUs (AMD EPYC, Intel Xeon).", "HSE06 single point in our DFT code, 4 runs (170 atoms): 580 to 999 s each on 16 vCPUs (AMD EPYC, Intel Xeon)."]}